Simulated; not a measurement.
{"material": "HfSn on 3C-SiC(110)", "family": "contacts to silicon carbide", "design": {"semiconductor": "3C-SiC", "face": "(110)", "contact": "HfSn"}, "name": "HfSn on 3C-SiC(110)", "semiconductor": "3C-SiC", "semiconductor_face": "(110)", "contact": "HfSn", "contact_structure": "relaxed from COD 2310242", "contact_space_group": "P2_13", "spin": "none, so any magnetic order is left out", "terminating_element": null, "segregated_element": null, "method": "Periodic cells of alternating semiconductor and contact, each with two interfaces and its own orientation of the contact, which takes the strain. The learned potential PET-MAD chose each cell's endings and arrangement. Our DFT code then relaxed all but the semiconductor's middle in r²SCAN (PAW, 480 eV). A barrier joins r²SCAN's Fermi level to the bulk's HSE06 band edges through the electrostatic potential in that middle, with spin–orbit coupling in the valence edge. It and the interface energy are means of the cell's two interfaces. The interface energy is against the bulk semiconductor and the strained contact, whose strain energy is the learned potential's, at the chemical potentials given, which are in the middle of any range that is left free, and against the pure element for any added atoms. That with no reservoir has each cell at the potentials that favour it least, of those that the two crystals allow. A relaxation has settled once its forces are under 0.12 eV/Å and the next step promises under 0.03 eV, or once they are under 0.35 eV/Å and two steps have gained under 0.03 eV.", "check_against_measurements": {"summary": "This method failed its comparison with measurements on such contacts. Against 8 published barriers of cleanly laid or reacted contacts on bare 6H-SiC, it was 0.39 eV off (root mean square), and 0.18 eV too high on average. Seven more, on oxygen-covered 3C-SiC, were 0.71 eV too low. Over all 15, the difference between two contacts was 0.51 eV off, which is worse than the 0.41 eV of predicting none, and had the right sign in only 12 of 23 pairs that differ by 0.2 eV or more. Most compounds, and interface energies, are unchecked. The calculated gaps are 0.11 to 0.14 eV under the measured ones in Hara's thesis (Kyoto University). So these values are this method's, and aren't known to be a real contact's.", "properties": {}}, "notes": ["with one cell, the barrier is that of the arrangement found, and another search could give a different one", "every interface is clean and at 0 K; the search lets the outer 3 to 4 Å of each crystal mix, which for a reactive metal can take up most or all of the contact, as that may be only 11 Å thick", "the search is short and can miss the lowest arrangement, and the barriers have no image lowering or band bending", "the k-mesh is shifted to leave out the zone's centre, so states at a band's very edge aren't sampled; a negative barrier means that the Fermi level lies in the band, and its size is rough", "VASP supplied the band edges' small steps from the k-mesh to the true extrema, and the spin–orbit shift"], "electron_barrier_eV": 0.3, "hole_barrier_eV": 1.92, "hse06_band_gap_eV": 2.22, "interface_energy_J_per_m2": 1.39, "interface_energy_with_no_reservoir_J_per_m2": 1.67, "values_are": "means over the cells", "cells_without_a_result": 0, "barrier_standard_error_eV": 0.27, "barrier_standard_error_is": "from the 0.27 eV by which such a contact's cells usually scatter", "chemical_potentials_against_the_elements_eV": {"Si": -0.36, "C": -0.36, "Hf": -0.36, "Sn": -0.36}, "cells": [{"contact_face": "(110)", "contact_strains_percent": [-5.5, -5.5], "area_angstrom2": 40.2, "formula": "C41Hf16Si41Sn12", "electron_barrier_eV": 0.3, "hole_barrier_eV": 1.92, "interface_energy_J_per_m2": 1.39, "rough_electron_barriers_at_the_semiconductors_upper_and_lower_faces_from_the_field_in_its_middle_eV": [0.14, 0.46], "k_mesh": [6, 4, 1], "largest_force_eV_per_angstrom": 0.059, "relaxation_settled": true, "thickest_mixed_layer_angstrom": 0.0, "contact_atoms": 28, "contact_atoms_over_3.6_angstrom_from_the_semiconductors": 19, "structure_from_the_learned_potential": {"lattice_angstrom": [[3.079, 4.354, 0.0], [-6.157, 4.354, 0.0], [0.034, -2.847, 36.408]], "species": ["Sn", "Sn", "Sn", "Hf", "Hf", "Hf", "Hf", "C", "C", "Si", "C", "Si", "Si", "Si", "C", "C", "C", "Si", "Si", "C", "C", "C", "Si", "Si", "Si", "C", "Si", "C", "Si", "C", "Si", "C", "Si", "C", "Si", "C", "Si", "C", "Si", "C", "Si", "C", "Si", "C", "Si", "C", "Si", "C", "Si", "C", "Si", "C", "Si", "C", "Si", "C", "Si", "C", "Si", "C", "Si", "C", "Si", "C", "Si", "C", "Si", "C", "Si", "C", "Si", "C", "C", "Si", "Si", "Si", "C", "C", "C", "Si", "C", "Si", "Si", "C", "Si", "Si", "Si", "C", "C", "Hf", "Hf", "Hf", "Hf", "Sn", "Sn", "Sn", "Sn", "Hf", "Hf", "Hf", "Hf", "Sn", "Sn", "Sn", "Sn", "Hf", "Hf", "Hf", "Hf", "Sn"], "cartesian_positions_angstrom": [[1.248, 3.382, -13.813], [-2.261, 2.092, -13.65], [-4.178, 4.373, -12.974], [-1.194, 4.627, -12.488], [-0.12, 1.814, -11.783], [-3.138, 6.555, -11.212], [-2.943, 2.892, -10.649], [-1.391, 5.622, -10.252], [-4.779, 5.715, -10.102], [0.024, 4.349, -10.054], [-1.548, 1.187, -9.974], [0.025, 0.146, -9.86], [-1.53, 6.49, -8.504], [1.507, 2.216, -8.473], [-3.078, 3.206, -8.467], [-3.069, 7.596, -8.464], [-0.007, 3.326, -8.434], [-1.511, 2.202, -8.376], [-3.091, 4.326, -6.987], [-4.617, 5.445, -6.957], [-1.558, 5.423, -6.955], [-1.52, 1.078, -6.888], [0.002, 4.378, -6.902], [0.013, -0.002, -6.903], [-1.541, 6.524, -5.398], [-3.086, 3.269, -5.402], [-4.616, 6.526, -5.392], [-3.075, 7.61, -5.388], [-1.538, 2.188, -5.368], [0.004, 3.268, -5.385], [-3.079, 4.354, -3.848], [-1.539, 5.442, -3.848], [-6.157, 4.354, -3.848], [-4.618, 5.442, -3.848], [0.0, 4.354, -3.848], [-1.539, 1.088, -3.848], [-1.539, 6.531, -2.309], [-3.079, 3.265, -2.309], [-4.618, 6.531, -2.309], [-3.079, 7.619, -2.309], [-1.539, 2.177, -2.309], [0.0, 3.265, -2.309], [-3.079, 4.354, -0.77], [-1.539, 5.442, -0.77], [-6.157, 4.354, -0.77], [-4.618, 5.442, -0.77], [0.0, 4.354, -0.77], [-1.539, 1.088, -0.77], [-1.539, 6.531, 0.77], [-3.079, 3.265, 0.77], [-4.618, 6.531, 0.77], [-3.079, 7.619, 0.77], [-1.539, 2.177, 0.77], [0.0, 3.265, 0.77], [-3.079, 4.354, 2.309], [-1.539, 5.442, 2.309], [-6.157, 4.354, 2.309], [-4.618, 5.442, 2.309], [0.0, 4.354, 2.309], [-1.539, 1.088, 2.309], [-1.539, 6.531, 3.848], [-3.079, 3.265, 3.848], [-4.618, 6.531, 3.848], [-3.079, 7.619, 3.848], [-1.539, 2.177, 3.848], [0.0, 3.265, 3.848], [-3.08, 4.358, 5.365], [-1.543, 5.439, 5.378], [-6.161, 4.354, 5.403], [-4.616, 5.446, 5.415], [0.003, 4.344, 5.398], [-1.538, 1.08, 5.381], [-3.086, 3.235, 6.872], [-1.554, 6.545, 6.892], [-1.536, 2.162, 6.904], [-4.604, 6.524, 6.968], [0.008, 3.246, 6.966], [-3.086, 7.645, 6.99], [-1.542, 5.409, 8.344], [-3.011, 4.297, 8.377], [-1.582, 1.124, 8.47], [-0.015, 4.357, 8.509], [-0.026, 0.04, 8.558], [-4.597, 5.416, 8.573], [-1.825, 2.418, 9.873], [1.549, 2.364, 10.019], [-1.874, 6.108, 10.028], [-3.012, 7.668, 10.109], [-0.096, 3.379, 10.115], [-4.079, 4.118, 10.875], [-0.1, 5.428, 11.87], [-0.234, 2.151, 12.008], [-3.102, 6.61, 12.408], [-2.282, 3.762, 13.215], [-5.084, 4.699, 13.824], [1.019, 3.763, 14.084], [-1.101, 6.129, 14.789], [-1.209, 1.984, 15.266], [-3.102, 4.363, 16.135], [-3.13, 7.693, 16.215], [0.077, 4.307, 16.965], [0.899, 1.519, 17.393], [-2.016, 2.549, 18.156], [-2.009, 5.995, 18.434], [2.085, 3.935, 19.113], [-4.184, 4.234, 19.608], [0.015, 2.174, 20.339], [-0.033, 5.413, 20.526], [-2.871, 6.644, 21.285], [-2.225, 3.581, 21.772]]}, "structure_relaxed_in_r2scan": {"lattice_angstrom": [[3.079, 4.354, 0.0], [-6.157, 4.354, 0.0], [0.063, -2.748, 36.452]], "species": ["Sn", "Sn", "Sn", "Hf", "Hf", "Hf", "Hf", "C", "C", "Si", "C", "Si", "Si", "Si", "C", "C", "C", "Si", "Si", "C", "C", "C", "Si", "Si", "Si", "C", "Si", "C", "Si", "C", "Si", "C", "Si", "C", "Si", "C", "Si", "C", "Si", "C", "Si", "C", "Si", "C", "Si", "C", "Si", "C", "Si", "C", "Si", "C", "Si", "C", "Si", "C", "Si", "C", "Si", "C", "Si", "C", "Si", "C", "Si", "C", "Si", "C", "Si", "C", "Si", "C", "C", "Si", "Si", "Si", "C", "C", "C", "Si", "C", "Si", "Si", "C", "Si", "Si", "Si", "C", "C", "Hf", "Hf", "Hf", "Hf", "Sn", "Sn", "Sn", "Sn", "Hf", "Hf", "Hf", "Hf", "Sn", "Sn", "Sn", "Sn", "Hf", "Hf", "Hf", "Hf", "Sn"], "cartesian_positions_angstrom": [[1.167, 3.288, -13.859], [-2.246, 2.07, -13.7], [-4.271, 4.255, -12.959], [-1.202, 4.623, -12.472], [-0.19, 1.825, -11.759], [-3.163, 6.529, -11.293], [-2.954, 2.946, -10.647], [-1.4, 5.646, -10.28], [-4.744, 5.679, -10.127], [0.034, 4.36, -10.061], [-1.539, 1.177, -9.96], [0.042, 0.1, -9.873], [-1.531, 6.496, -8.502], [1.521, 2.212, -8.498], [-3.073, 3.199, -8.447], [-3.06, 7.606, -8.433], [-0.002, 3.324, -8.445], [-1.508, 2.196, -8.375], [-3.088, 4.332, -6.981], [-4.615, 5.452, -6.957], [-1.553, 5.422, -6.954], [-1.513, 1.08, -6.882], [0.007, 4.375, -6.912], [0.018, 0.003, -6.896], [-1.538, 6.526, -5.401], [-3.083, 3.27, -5.397], [-4.614, 6.53, -5.396], [-3.071, 7.612, -5.379], [-1.538, 2.188, -5.371], [0.005, 3.27, -5.383], [-3.079, 4.354, -3.848], [-1.539, 5.442, -3.848], [-6.157, 4.354, -3.848], [-4.618, 5.442, -3.848], [0.0, 4.354, -3.848], [-1.539, 1.088, -3.848], [-1.539, 6.531, -2.309], [-3.079, 3.265, -2.309], [-4.618, 6.531, -2.309], [-3.079, 7.619, -2.309], [-1.539, 2.177, -2.309], [0.0, 3.265, -2.309], [-3.079, 4.354, -0.77], [-1.539, 5.442, -0.77], [-6.157, 4.354, -0.77], [-4.618, 5.442, -0.77], [0.0, 4.354, -0.77], [-1.539, 1.088, -0.77], [-1.539, 6.531, 0.77], [-3.079, 3.265, 0.77], [-4.618, 6.531, 0.77], [-3.079, 7.619, 0.77], [-1.539, 2.177, 0.77], [0.0, 3.265, 0.77], [-3.079, 4.354, 2.309], [-1.539, 5.442, 2.309], [-6.157, 4.354, 2.309], [-4.618, 5.442, 2.309], [0.0, 4.354, 2.309], [-1.539, 1.088, 2.309], [-1.539, 6.531, 3.848], [-3.079, 3.265, 3.848], [-4.618, 6.531, 3.848], [-3.079, 7.619, 3.848], [-1.539, 2.177, 3.848], [0.0, 3.265, 3.848], [-3.076, 4.36, 5.368], [-1.541, 5.444, 5.376], [-6.158, 4.357, 5.402], [-4.612, 5.448, 5.407], [0.002, 4.348, 5.397], [-1.538, 1.082, 5.38], [-3.081, 3.244, 6.873], [-1.546, 6.551, 6.896], [-1.535, 2.162, 6.911], [-4.601, 6.533, 6.957], [0.008, 3.25, 6.956], [-3.08, 7.649, 6.981], [-1.537, 5.417, 8.341], [-3.004, 4.319, 8.38], [-1.576, 1.121, 8.477], [-0.013, 4.355, 8.505], [-0.012, 0.04, 8.559], [-4.595, 5.442, 8.547], [-1.836, 2.384, 9.9], [1.548, 2.349, 10.035], [-1.862, 6.07, 10.043], [-3.002, 7.663, 10.118], [-0.107, 3.378, 10.115], [-4.051, 4.086, 10.861], [-0.074, 5.441, 11.906], [-0.212, 2.165, 12.023], [-3.085, 6.594, 12.358], [-2.306, 3.75, 13.218], [-5.08, 4.707, 13.865], [1.026, 3.744, 14.094], [-1.15, 6.101, 14.817], [-1.235, 1.956, 15.253], [-3.14, 4.331, 16.136], [-3.161, 7.667, 16.25], [0.048, 4.287, 17.008], [0.866, 1.482, 17.398], [-2.046, 2.534, 18.177], [-2.056, 5.944, 18.443], [2.045, 3.932, 19.152], [-4.205, 4.185, 19.623], [-0.016, 2.171, 20.357], [-0.063, 5.43, 20.558], [-2.906, 6.635, 21.302], [-2.259, 3.571, 21.813]]}}], "notes_on_the_results": {"notes": ["the search could add or remove atoms at the chemical potentials given, as if from a reservoir, and the interface energy includes what that gained; had the two crystals been their only source, with pure elements left over, the same cells would give 1.67 J/m², or less if those elements reacted in turn"]}, "run_times": ["structure search with the learned potential PET-MAD, 2 runs (107 to 110 atoms): 384 to 482 s each on 16 vCPUs (AMD EPYC, Intel Xeon).", "r²SCAN relaxation in our DFT code (110 atoms): 175 s on 16 vCPUs (AMD EPYC).", "r²SCAN single point in our DFT code (110 atoms): 471 s on 16 vCPUs (AMD EPYC)."]}